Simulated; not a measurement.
{"formula": "Ba3SbBO3", "space_group": "P6_3/mmc", "property": "refractive index and optical absorption", "method": {"name": "r²SCAN+rVV10 by independent particles, moved to HSE06's gap, without excitons, local fields, phonons or spin–orbit coupling", "program": "dft", "known_error": "In our tests on 54 crystals with direct gaps over 1.2 eV, it missed the refractive index measured below the gap by 3% on average, while Abbe numbers were about a quarter too high, and absorption near the edge was often only half the measured."}, "notes": ["If p, d or f levels of Sb form a band edge, spin–orbit coupling mixes them, which can brighten a weak or forbidden transition, though not one that parity forbids, and can shrink the spread between polarisations.", "The onsets share the error of HSE06's gap. In our tests on 150 semiconductors to which it gave 1 to 4 eV, HSE06 missed the measured gap by 0.3 eV on average, and was up to about 1 eV too narrow in ionic ones.", "The remaining notes are on the crystal's structure and ground state.", "The gap in r²SCAN+rVV10 is typically 20 to 30% too narrow, by our tests."], "caution": "Some of these results are doubtful; see the notes after them.", "structure": {"cell": {"a": 5.571, "c": 14.535}, "sites": [["Ba", "2b", 0, 0, 0.25], ["Ba", "4f", "1/3", "2/3", 0.6094], ["Sb", "2a", 0, 0, 0], ["B", "2c", "1/3", "2/3", 0.25], ["O", "6h", 0.4774, 0.9548, 0.25]], "relaxed_in": "r²SCAN+rVV10", "starting_structure": "a calculated one, made by putting other elements into a structure from the Materials Project or the Crystallography Open Database and relaxing it with the learned potential PET-OMat"}, "values": {"refractive_index_at_long_wavelengths": 2.27, "electronic_permittivity": 5.17, "refractive_index_at_589_nm": 2.54, "refractive_index_at_589_nm_by_polarisation": {"across c": 2.52, "along c": 2.59}, "birefringence_at_long_wavelengths": 0.054, "birefringence_at_589_nm": 0.074, "abbe_number": null, "onset_of_direct_absorption_at_1_per_μm_eV": 2.5, "onset_above_band_gap_eV": 0.15, "onset_of_direct_absorption_at_10_per_μm_eV": 2.72, "direct_absorption_at_589_nm_per_μm": 0, "efficiency_of_an_ideal_solar_cell_0.5_μm_thick_by_direct_absorption_percent": 11.9}, "ground_state": {"method": "r²SCAN+rVV10", "program": "dft", "energy_above_hull_meV_per_atom": 0, "magnetic_order": "none"}, "notes_on_the_results": {"notes": ["Every transition is moved up by 0.44 eV, which makes the least direct gap 2.43 eV, as in HSE06. The band gap in HSE06 is 2.35 eV, and without phonons nothing is absorbed between the two.", "The transition across r²SCAN+rVV10's least direct gap, at M, is weak: its Kane energy 2|p|²/m is 0.28 eV, as a mean over polarisations (0.00 across c and 0.85 along c). The first transition at that point whose mean Kane energy is 1 eV or more lies 1.58 eV higher.", "Some polarisation reaches 1 per μm at 2.44 eV, and at 2.59 eV all of them do, a spread of 0.15 eV. By axis, it is first reached at 2.59 eV across c and 2.44 eV along c.", "Up to 9 eV, the mean ε₂, smoothed, has peaks of 3.8 at 2.9 eV, 7.4 at 4.1 eV and 4.7 at 6.0 eV.", "The mean index rises by 0.4258 from 656 to 486 nm, for an Abbe number of 3.6, which doesn't count, since the crystal absorbs at or near those wavelengths.", "Sunlight (AM1.5G) offers 8.2 mA/cm² above the band gap of 2.35 eV, of which a film 500 nm thick on a mirror, with no reflection at its front, absorbs 6.3 by direct transitions. With only the radiative loss of a perfect absorber with that gap, a film's efficiency would be 11.9%.", "Spin–orbit coupling, which is left out, narrows the least direct gap by 0.09 eV, and may move the onsets by as much."]}, "run_times": {"this_property": ["HSE06 single point with band energies (16 atoms, 32 k-points, bands at 2 k-points): 16 s on 16 vCPUs (AMD EPYC).", "r²SCAN+rVV10 single point with independent-particle optics, 2 runs (16 atoms, 50 k-points): 25 s (1 k-point for the optics, 58 empty bands) and 12 min (102 empty bands) on 4 vCPUs (AMD EPYC).", "Together these used 54 vCPU-minutes."]}}